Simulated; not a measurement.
{"title": "On HfF₄(100) with one added HfF₄ unit, SiCl₄ hands one Cl to one Hf atom, and leaves with one of the surface's halogen atoms", "sort": "barrier of a ligand exchange", "process": "A model of a step in thermal atomic layer etching. Materials and reagents are varied systematically, so this pair needn't be a known or workable etch.", "equation": "F* + SiCl₄ → Cl* + SiFCl₃", "notation": "A star marks what is bound to the surface. Each gas is the one written molecule, though some would condense or form dimers, as those of Al and Ga do strongly.", "surface": "HfF₄(100) with one added HfF₄ unit. The reacting atom is the added Hf. It starts with 6 F as neighbours, of which 2 F are terminal. Only paths that hand the ligand to that atom were searched. A deeper search found a form 0.09 eV lower in r²SCAN+rVV10, from which no path was sought.", "series": [{"series": "On fluorides and fluorinated surfaces, SiCl₄ hands one Cl to a metal atom, and leaves with one of the surface's halogen atoms", "what_changes": "the surface", "here": "HfF₄(100) with one added HfF₄ unit"}, {"series": "On surfaces of HfF₄, SiCl₄ hands one Cl to a metal atom, and leaves with one of the surface's halogen atoms", "what_changes": "the face or the site", "here": "HfF₄(100) with one added HfF₄ unit"}, {"series": "On HfF₄(100) with one added HfF₄ unit, a reagent hands one Cl to one Hf atom, and leaves with one of the surface's halogen atoms", "what_changes": "the reagent", "here": "SiCl₄"}, {"series": "On HfF₄(100) with one added HfF₄ unit, MCl₄ hands one Cl to one Hf atom, and leaves with one of the surface's halogen atoms", "what_changes": "the central atom M", "here": "Si"}, {"series": "On HfF₄(100) with one added HfF₄ unit, a compound of Si hands one Cl to one Hf atom, and leaves with one of the surface's halogen atoms", "what_changes": "the ligands that stay", "here": "SiCl₄"}, {"series": "On HfF₄(100) with one added HfF₄ unit, SiCl₄ hands one Cl after another to one Hf atom", "what_changes": "the number that the atom has already", "here": 0}, {"series": "On HfF₄(100) with one added HfF₄ unit, SiL₄ hands one L to one Hf atom, and leaves with one of the surface's halogen atoms", "what_changes": "the ligand L", "here": "Cl"}], "method": {"slab": "The slab was cut from the crystal, at r²SCAN+rVV10's lattice, as a stoichiometric and nonpolar one whose ending the learned potential PET-MAD chose. Both its sides were relaxed in r²SCAN+rVV10 before its lowest atoms were held. One formula unit was then put on top, in the lowest place that the potential found, as a model of a rough surface. A search with that potential then led to a lower form of its top, which DFT confirmed and relaxed. For this record DFT relaxed all but the 54 held atoms of the slab's 165 (Hf₃₃F₁₃₂), in a periodic cell of 12.51 by 12.51 Å at 104° (1.52 nm²) that is 32.5 Å high.", "dft": "Plane-wave PAW DFT, with a cutoff of 570 eV (around which the plane waves fade out), the Γ point alone, Gaussian smearing of 0.02 eV and a dipole correction. Each gas is one molecule in a box, at the same cutoff. Structures were converged on r²SCAN+rVV10's own forces, to 0.03 eV/Å unless a doubt says otherwise, by our optimiser, in which a learned potential only chooses the next point. Each energy is then a single point with a search for lower electronic states, magnetic ones included. The values in HSE06-D3(BJ), rev-vdW-DF2, RPBE and ωB97M-V are such single points on r²SCAN+rVV10's structures, and not those methods' own minima or saddles. RPBE has no dispersion term, so can put a state that dispersion binds, as it does a large adsorbed molecule, far too high.", "search": "Paths were searched with the potential PET-MAD (PET-MAD-S 1.6, learned from r²SCAN without spin), with D3(BJ) added. From 56 choices of reacting atoms it relaxed 224 poses with the bonds half made, tried to climb from 35 of them to saddles, and drove the bonds from 20 other starts, and found 42 paths, repeats included. The choices were of these sorts: Si goes to a terminal F of the same Hf atom; Si goes to a terminal F that isn't bonded to that Hf atom; Si goes to a bridging F of the same Hf atom; Si goes to a bridging F that isn't bonded to that Hf atom. 6 of the lowest paths were then tried in DFT. The record gives one that runs downhill from the gas if there is one, and otherwise the lowest, preferring those without side reactions. Each saddle has a negative curvature in DFT, and was followed down on both sides. A lower path, or another reaction altogether, may exist. Any barrier between the gas and the path's start wasn't searched for in DFT. Where a path's products lie above its saddle, it was ranked mostly by their energy in the potential. The potential also searched for deeper bound states, from about 30 starts in which the ligand had already passed. DFT relaxed the deeper bound state itself from a given start, which was adapted from a like gas's structure on this face.", "zero_point_terms": "They are harmonic, from the vibrations of 12 atoms at and around the reacting bonds, with all the others held.", "warnings": "The optimiser's points go through the program's interface for dynamics, which can warn of a trajectory's energy whenever the search jumps to an unrelated structure. A real change of electronic state at a given structure shows against its single point, and is then listed as a doubt."}, "known_errors": ["This sort missed our check against the temperatures at which chlorosilanes begin to exchange Cl for F on fluoride powders, which tests only an order. Over 14 cases, the path's highest point over the free reagent in r²SCAN+rVV10 put 16 of 22 like pairs (73%) in the measured order, where the mark was 75% and chance gives 50%. No other reagent or sort of surface was tested. Si(CH₃)₄, which doesn't react, lay above SiCl₄ on 5 of the 5 fluorides that have both values, where the mark was 5 of 6. No single step's measured barrier was found.", "A search with twice the effort and another seed led DFT to a highest saddle or a product over 0.1 eV lower in 8 of 28 repeated cases (by up to 1.19 eV), and to another sort of outcome in 3. On bare oxides alone, it found a lower one in 4 of 7. A finer k-mesh changed 14 cases' energies by 0.003 eV on average (0.4% of their mean size), and by at most 0.01.", "Molecules and crystals passed our check of the changes between like cases, against measured or tabulated enthalpies, which include the vibrations that these energies lack. r²SCAN+rVV10's mean errors, with their shares of the enthalpies' mean size, were 0.17 eV (5%) for 19 sublimations of halides, 0.10 eV (9%) for 13 gaseous dimers and adducts, 0.31 eV (33%) for 9 gas reactions that each exchange two to four F for Cl (half of it from InF₃ alone) and 0.33 eV (35%) for 4 reactions that form gaseous acetylacetonates. In the first two groups its values mostly lie above the enthalpies. On r²SCAN+rVV10's structures the four shares were 4, 8, 50 and 52% in HSE06-D3(BJ); 11, 10, 39 and 46% in rev-vdW-DF2; 43, 42, 41 and 53% in RPBE; 4, 5, 35 and 24% in ωB97M-V.", "Energies are electronic ones, extrapolated to no smearing, with no zero-point, thermal or entropy terms and no spin–orbit coupling. They hold for this slab and coverage, and the slab's size wasn't varied for this case."], "doubts": ["Some of these results are doubtful; see the notes after them."], "reacting_bonds": {"site_and_mechanism": "Si goes to a terminal F of the same Hf atom", "bonds_to_form": ["Cl167–Hf161", "Si166–F165"], "bonds_to_break": ["Si166–Cl167"], "bonds_free_to_break_or_stay": ["F165–Hf161"]}, "outcome": "One saddle was found on the path. Off this path, a larger rise is the leaving molecule's desorption (with any later settling of the surface), after the exchange, from the most strongly bound state that was found.", "values": [{"quantity": "barrier", "definition": "The energy of the saddle less that of the adsorbed complex. The path itself starts 0.20 eV above the latter, and no barrier between those two was calculated.", "eV": {"r²SCAN+rVV10": 0.67, "HSE06-D3(BJ)": 0.67, "rev-vdW-DF2": 0.62, "RPBE": 0.37, "ωB97M-V": 0.72}, "agreement": "The slab's 4 methods with dispersion span 0.10 eV, or 15% of r²SCAN+rVV10's value.", "zero_point_term_to_add_eV": {"r²SCAN+rVV10": 0.0}}, {"quantity": "saddle's energy from the gas", "definition": "The energy of the saddle less that of the reactants apart. It's negative where the saddle lies below the gas's level.", "eV": {"r²SCAN+rVV10": 0.06, "HSE06-D3(BJ)": 0.12, "rev-vdW-DF2": 0.24, "RPBE": 1.11, "ωB97M-V": 0.08}, "agreement": "The slab's 4 methods with dispersion agree on the sign, and span 0.18 eV. RPBE, without dispersion, has the same sign as r²SCAN+rVV10.", "zero_point_term_to_add_eV": {"r²SCAN+rVV10": 0.03}}, {"quantity": "reverse barrier", "definition": "The energy of the saddle less that of the path's end.", "eV": {"r²SCAN+rVV10": 0.83, "HSE06-D3(BJ)": 0.86, "rev-vdW-DF2": 0.74, "RPBE": 0.8, "ωB97M-V": 0.83}, "agreement": "The slab's 4 methods with dispersion span 0.12 eV, or 14% of r²SCAN+rVV10's value.", "zero_point_term_to_add_eV": {"r²SCAN+rVV10": -0.02}}, {"quantity": "largest rise", "definition": "Each method's own largest rise from one state to a later one, between the reactants and the products, among the path's states that it calculated. In r²SCAN+rVV10 it's from the path's end to the products apart.", "eV": {"r²SCAN+rVV10": 0.68, "HSE06-D3(BJ)": 0.67, "rev-vdW-DF2": 0.62, "RPBE": 1.11, "ωB97M-V": 0.72}, "agreement": "The slab's 4 methods with dispersion span 0.10 eV, or 15% of r²SCAN+rVV10's value.", "zero_point_term_to_add_eV": {"r²SCAN+rVV10": -0.03}}, {"quantity": "adsorption energy", "definition": "The energy of the adsorbed complex less that of the reactants apart. It's negative where the gas binds, before it reacts. Only places near the reacting sites were searched.", "eV": {"r²SCAN+rVV10": -0.61, "HSE06-D3(BJ)": -0.56, "rev-vdW-DF2": -0.38, "RPBE": 0.74, "ωB97M-V": -0.65}, "agreement": "The slab's 4 methods with dispersion agree on the sign, and span 0.27 eV, or 44% of r²SCAN+rVV10's value. RPBE, without dispersion, has the opposite sign to r²SCAN+rVV10.", "zero_point_term_to_add_eV": {"r²SCAN+rVV10": 0.02}}, {"quantity": "reaction energy", "definition": "The energy of the products apart less that of the reactants apart. It's negative where the step releases energy. The surface after was relaxed from this path's end, and may not be in its lowest form.", "eV": {"r²SCAN+rVV10": -0.09, "HSE06-D3(BJ)": -0.09, "rev-vdW-DF2": -0.02, "RPBE": 0.07, "ωB97M-V": -0.07}, "agreement": "The slab's 4 methods with dispersion agree on the sign, and span 0.07 eV. RPBE, without dispersion, has the opposite sign to r²SCAN+rVV10.", "zero_point_term_to_add_eV": {"r²SCAN+rVV10": 0.02}}, {"quantity": "reaction energy before anything leaves", "definition": "The energy of the path's end less that of the reactants apart.", "eV": {"r²SCAN+rVV10": -0.77, "HSE06-D3(BJ)": -0.75, "rev-vdW-DF2": -0.49, "RPBE": 0.31, "ωB97M-V": -0.75}, "agreement": "The slab's 4 methods with dispersion agree on the sign, and span 0.28 eV, or 36% of r²SCAN+rVV10's value. RPBE, without dispersion, has the opposite sign to r²SCAN+rVV10.", "zero_point_term_to_add_eV": {"r²SCAN+rVV10": 0.04}}, {"quantity": "desorption energy of what leaves", "definition": "The energy of the products apart less that of the path's end. It includes the surface's relaxation afterwards, and no barrier to it was searched for.", "eV": {"r²SCAN+rVV10": 0.68, "HSE06-D3(BJ)": 0.65, "rev-vdW-DF2": 0.48, "RPBE": -0.25, "ωB97M-V": 0.68}, "agreement": "The slab's 4 methods with dispersion agree on the sign, and span 0.20 eV, or 29% of r²SCAN+rVV10's value. RPBE, without dispersion, has the opposite sign to r²SCAN+rVV10.", "zero_point_term_to_add_eV": {"r²SCAN+rVV10": -0.03}}, {"quantity": "reaction energy once the surface has settled", "definition": "The same equation's energy, with the surface after in the lowest form that was found for the ligand on that atom. It was relaxed by DFT, at a cutoff of 570 eV throughout, and no path to it was calculated. This record's doubts don't cover that form. It counts from the lower form of the starting surface, and not from the path's own. Any moves count from a rebuilt surface, 0.09 eV below the prepared one in r²SCAN+rVV10, in which the Hf atom has 6 F as neighbours. r²SCAN+rVV10 chose those forms, and in rev-vdW-DF2, RPBE and HSE06-D3(BJ) the path's own starting surface is lower, and in RPBE the path's own product is lower.", "eV": {"r²SCAN+rVV10": -0.32, "rev-vdW-DF2": -0.23, "RPBE": -0.17, "HSE06-D3(BJ)": -0.29, "ωB97M-V": -0.3}, "agreement": "The slab's 4 methods with dispersion agree on the sign, and span 0.09 eV, or 28% of r²SCAN+rVV10's value. RPBE, without dispersion, has the same sign as r²SCAN+rVV10."}, {"quantity": "energy of the deepest bound state that was found", "definition": "From the reactants apart. DFT relaxed it from a given start. The way into it wasn't calculated. In it the exchange is done, and the molecule that is to leave is still adsorbed. It has the bonds Hf30–F165 2.34, Hf161–Cl167 2.32, F165–Si166 1.64, Si166–Cl168 2.00, Si166–Cl169 1.99 and Si166–Cl170 2.00 Å.", "eV": {"r²SCAN+rVV10": -1.11, "HSE06-D3(BJ)": -1.01, "rev-vdW-DF2": -0.73, "RPBE": 0.37, "ωB97M-V": -1.09}, "agreement": "The slab's 4 methods with dispersion agree on the sign, and span 0.38 eV, or 34% of r²SCAN+rVV10's value. RPBE, without dispersion, has the opposite sign to r²SCAN+rVV10."}, {"quantity": "rise from that state", "definition": "The energy of the leaving gas and the surface that this state leaves (which is lower than the surface after the step), less that state's. It is the leaving molecule's desorption (with any later settling of the surface), after the exchange, from the most strongly bound state that was found. It matters only if the molecule reaches that state. The other values count from the path's own states.", "eV": {"r²SCAN+rVV10": 0.82, "HSE06-D3(BJ)": 0.75, "rev-vdW-DF2": 0.53, "RPBE": -0.48, "ωB97M-V": 0.82}, "agreement": "The slab's 4 methods with dispersion span 0.29 eV, or 35% of r²SCAN+rVV10's value. RPBE, without dispersion, has the opposite sign to r²SCAN+rVV10."}], "rate_constants": {"about": "log₁₀ of rates in s⁻¹ over one saddle at one site, by harmonic transition-state theory. Each takes its method's energies, and r²SCAN+rVV10's quantum vibrations of the atoms that the zero-point terms cover, with those under 50 cm⁻¹ raised to that. The spread is that of the methods with dispersion. It isn't the whole error, since tunnelling, other paths, anharmonic motion and the other atoms' entropy are left out. None is given where a barrier is too low for the theory, or from a molecule that the method binds by under 3kT. They haven't been checked against measurements, and aren't rates of growth or etching.", "tables": [{"of": "From the gas over the saddle. It's for a free site and an ideal gas at 1 Torr, and holds while adsorbed molecules mostly desorb again. None is given where they would mostly fill the site.", "rates": [{"celsius": 150, "log10_per_second": {"r²SCAN+rVV10": -1.6, "HSE06-D3(BJ)": -2.2, "rev-vdW-DF2": -3.8, "RPBE": -14.1, "ωB97M-V": -1.8}, "spread_in_decades": 2.2}, {"celsius": 250, "log10_per_second": {"r²SCAN+rVV10": -1.3, "HSE06-D3(BJ)": -1.8, "rev-vdW-DF2": -3.1, "RPBE": -11.4, "ωB97M-V": -1.4}, "spread_in_decades": 1.8}, {"celsius": 350, "log10_per_second": {"r²SCAN+rVV10": -1.0, "HSE06-D3(BJ)": -1.5, "rev-vdW-DF2": -2.5, "RPBE": -9.6, "ωB97M-V": -1.2}, "spread_in_decades": 1.5}]}, {"of": "From the adsorbed complex over the saddle. The molecule can desorb instead, so this doesn't rank gases by how readily they react.", "rates": [{"celsius": 150, "log10_per_second": {"r²SCAN+rVV10": 3.3, "HSE06-D3(BJ)": 3.3, "rev-vdW-DF2": 3.9, "RPBE": null, "ωB97M-V": 2.7}, "spread_in_decades": 1.2}, {"celsius": 250, "log10_per_second": {"r²SCAN+rVV10": 4.9, "HSE06-D3(BJ)": 4.8, "rev-vdW-DF2": 5.3, "RPBE": null, "ωB97M-V": 4.3}, "spread_in_decades": 1.0}, {"celsius": 350, "log10_per_second": {"r²SCAN+rVV10": 5.9, "HSE06-D3(BJ)": 5.9, "rev-vdW-DF2": 6.3, "RPBE": null, "ωB97M-V": 5.4}, "spread_in_decades": 0.9}]}, {"of": "Backwards from the path's end over the saddle. The molecule can desorb instead, so this doesn't rank gases by how readily they react.", "rates": [{"celsius": 150, "log10_per_second": {"r²SCAN+rVV10": 2.1, "HSE06-D3(BJ)": 1.7, "rev-vdW-DF2": 3.2, "RPBE": null, "ωB97M-V": 2.1}, "spread_in_decades": 1.5}, {"celsius": 250, "log10_per_second": {"r²SCAN+rVV10": 3.9, "HSE06-D3(BJ)": 3.6, "rev-vdW-DF2": 4.8, "RPBE": null, "ωB97M-V": 3.9}, "spread_in_decades": 1.2}, {"celsius": 350, "log10_per_second": {"r²SCAN+rVV10": 5.2, "HSE06-D3(BJ)": 4.9, "rev-vdW-DF2": 5.9, "RPBE": null, "ωB97M-V": 5.2}, "spread_in_decades": 1.0}]}]}, "states": {"about": "All of these are r²SCAN+rVV10's, unless a key names another method. An atom's number is its place in the cell, and a bonded neighbour is any atom within about 1.3 times the sum of the covalent radii, which at a saddle can be a mere contact. Energies count from the surface before the step, with any arriving gas far away. An imaginary wavenumber is from DFT's curvature along a direction that the optimiser's model gave, so its size is a lower limit. A slab's gap and edges are those of the whole thin slab at its k-points, surface states and underside included, so they aren't the material's own. Where a molecule has no bound empty level, its LUMO is a state of its box. The dipole is the whole cell's, and is positive where its positive end is on top.", "in_order": [{"state": "the surface before the step", "is": "a minimum", "lengths_Å": {"F165–Hf161": 1.87}, "bonded_neighbours_Å": {"Hf161": "F165 1.87, F162 1.88, F163 2.07, F150 2.08, F164 2.13, F144 2.15", "F165": "Hf161 1.87"}, "bader_charges_e": {"Hf161": 2.89, "F165": -0.67}, "gap_eV": {"r²SCAN+rVV10": 5.66, "HSE06-D3(BJ)": 7.23}, "band_edges_from_the_vacuum_eV": {"r²SCAN+rVV10": {"highest_filled": -10.51, "lowest_empty": -4.85}, "HSE06-D3(BJ)": {"highest_filled": -11.68, "lowest_empty": -4.45}}, "dipole_e_Å": -0.05}, {"state": "the arriving gas", "is": "a molecule of SiCl₄", "lengths_Å": {"Si166–Cl167": 2.02}, "bonded_neighbours_Å": {"Si166": "Cl170 2.02, Cl167 2.02, Cl168 2.02, Cl169 2.02", "Cl167": "Si166 2.02"}, "bader_charges_e": {"Si166": 3.03, "Cl167": -0.76}, "homo_lumo_gap_eV": {"r²SCAN+rVV10": 7.08, "HSE06-D3(BJ)": 7.89}}, {"state": "the adsorbed complex", "is": "a minimum off the path, within 0.02 eV (4%) of the lowest that was found with the gas whole, which may lie at another site", "energy_eV": -0.61, "lengths_Å": {"Si166–Cl167": 2.08, "Cl167–Hf24": 3.25, "Cl167–Hf23": 3.72}, "bonded_neighbours_Å": {"Hf23": "F149 1.88, F115 2.05, F136 2.06, F113 2.07, F119 2.09, F126 2.09, F112 2.17", "Hf24": "F145 1.88, F118 2.02, F133 2.05, F144 2.07, F132 2.10, F123 2.14, F117 2.21", "Si166": "Cl169 2.00, Cl168 2.01, Cl170 2.02, Cl167 2.08", "Cl167": "Si166 2.08"}, "bader_charges_e": {"Hf23": 2.93, "Hf24": 2.93, "Si166": 3.03, "Cl167": -0.76, "sum over the atoms from the gas": 0.07}, "gap_eV": {"r²SCAN+rVV10": 4.2, "HSE06-D3(BJ)": 5.26}, "dipole_e_Å": 0.21}, {"state": "the path's start", "is": "a minimum", "energy_eV": -0.41, "lengths_Å": {"Cl167–Hf161": 2.85, "Si166–F165": 3.17, "Si166–Cl167": 2.08, "F165–Hf161": 1.89}}, {"state": "the saddle", "is": "a saddle", "energy_eV": 0.06, "lengths_Å": {"Cl167–Hf161": 2.53, "Si166–F165": 1.84, "Si166–Cl167": 2.32, "F165–Hf161": 2.09}, "angles_deg": {"Si166–Cl167–Hf161": 91, "F165–Hf161–Cl167": 67, "Cl167–Si166–F165": 76, "Hf161–F165–Si166": 124}, "imaginary_wavenumber_per_cm": 51, "bonded_neighbours_Å": {"Hf161": "F162 1.88, F150 2.07, F165 2.09, F163 2.10, F144 2.11, F164 2.17, Cl167 2.53", "F165": "Si166 1.84, Hf161 2.09", "Si166": "F165 1.84, Cl168 2.03, Cl170 2.04, Cl169 2.07, Cl167 2.32", "Cl167": "Si166 2.32, Hf161 2.53"}, "bader_charges_e": {"Hf161": 2.86, "F165": -0.82, "Si166": 3.04, "Cl167": -0.65}, "gap_eV": {"r²SCAN+rVV10": 3.08, "HSE06-D3(BJ)": 4.17}, "dipole_e_Å": -0.15}, {"state": "the path's end", "is": "a minimum", "energy_eV": -0.77, "lengths_Å": {"Cl167–Hf161": 2.33, "Si166–F165": 1.63, "Si166–Cl167": 3.68, "F165–Hf161": 2.33}, "bonded_neighbours_Å": {"Hf161": "F162 1.88, F150 2.07, F144 2.10, F163 2.16, F164 2.23, F165 2.33, Cl167 2.33", "F165": "Si166 1.63, Hf161 2.33", "Si166": "F165 1.63, Cl170 1.99, Cl169 2.00, Cl168 2.00", "Cl167": "Hf161 2.33"}, "bader_charges_e": {"Hf161": 2.81, "F165": -0.86, "Si166": 3.13, "Cl167": -0.6}, "gap_eV": {"r²SCAN+rVV10": 4.08, "HSE06-D3(BJ)": 5.17}, "dipole_e_Å": 0.3}, {"state": "the surface after the step", "is": "a minimum", "lengths_Å": {"Cl167–Hf161": 2.32}, "bonded_neighbours_Å": {"Hf161": "F162 1.88, F150 2.00, F144 2.06, F163 2.16, F164 2.22, Cl167 2.32", "Cl167": "Hf161 2.32"}, "bader_charges_e": {"Hf161": 2.79, "Cl167": -0.59}, "gap_eV": {"r²SCAN+rVV10": 4.1, "HSE06-D3(BJ)": 5.21}, "band_edges_from_the_vacuum_eV": {"r²SCAN+rVV10": {"highest_filled": -8.92, "lowest_empty": -4.83}, "HSE06-D3(BJ)": {"highest_filled": -9.63, "lowest_empty": -4.42}}, "dipole_e_Å": -0.03}, {"state": "the leaving gas", "is": "a molecule of SiCl₃F", "lengths_Å": {"Si166–F165": 1.57}, "bonded_neighbours_Å": {"F165": "Si166 1.57", "Si166": "F165 1.57, Cl169 2.01, Cl168 2.01, Cl170 2.01"}, "bader_charges_e": {"F165": -0.86, "Si166": 3.14}, "homo_lumo_gap_eV": {"r²SCAN+rVV10": 7.46, "HSE06-D3(BJ)": 8.19}}]}, "structures": {"about": "Positions in Å of the reacting groups and the atoms that hold them, with the vacuum along +z. The minima and saddles are r²SCAN+rVV10's. The slab is periodic in its plane, so two bonded atoms may be printed a cell apart.", "the path's start": "F144 3.45 0.68 18.53; F150 2.16 -2.28 18.30; Hf161 2.97 -1.03 19.74; F162 3.04 0.20 21.16; F163 1.08 -0.16 19.16; F164 4.85 -1.47 18.73; F165 3.66 -2.44 20.78; Si166 1.30 -3.40 22.66; Cl167 0.73 -2.06 21.17; Cl168 2.63 -2.48 23.86; Cl169 -0.40 -3.79 23.66; Cl170 2.04 -5.06 21.83", "the saddle": "F144 3.37 0.65 18.48; F150 2.21 -2.17 18.14; Hf161 2.91 -1.01 19.71; F162 3.36 0.13 21.13; F163 1.07 -0.11 19.23; F164 4.81 -1.49 18.76; F165 3.77 -2.61 20.75; Si166 2.89 -3.59 22.04; Cl167 1.22 -2.29 21.08; Cl168 3.54 -2.42 23.56; Cl169 1.38 -4.76 22.81; Cl170 4.21 -5.09 21.59", "the path's end": "F144 3.51 0.83 18.82; F150 2.35 -2.57 18.60; Hf161 3.03 -0.99 19.75; F162 4.36 -0.44 20.96; F163 1.38 -0.30 18.55; F164 4.86 -1.67 18.69; F165 3.61 -2.99 20.79; Si166 3.08 -4.14 21.83; Cl167 1.38 -0.90 21.40; Cl168 3.22 -3.31 23.65; Cl169 1.20 -4.56 21.32; Cl170 4.31 -5.69 21.63", "the deeper bound state": "Hf30 4.22 6.51 17.85; F144 3.35 0.61 18.30; F150 2.22 -2.22 18.18; Hf161 2.94 -0.97 19.66; F162 3.88 0.16 20.85; F163 1.10 -0.10 19.33; F164 4.77 -1.64 18.78; F165 5.91 5.46 19.09; Si166 6.41 5.18 20.63; Cl167 2.30 -2.48 21.30; Cl168 6.06 6.86 21.64; Cl169 5.31 3.66 21.29; Cl170 8.35 4.73 20.44"}, "notes_on_the_results": {"doubts": ["This path leaves the surface 0.32 eV above its lowest form, so its reaction energy, and any rise to its products, overstate what the exchange has to cost from this start."]}, "run_times": ["search for a molecule's low forms with the learned potential OrbMol-v2, 2 runs (5 atoms): 13 to 18 s each on 8 vCPUs (AMD EPYC).", "search for the step's paths with the learned potential PET-MAD and D3(BJ) (170 atoms): 5,937 s on 16 vCPUs (AMD EPYC).", "r²SCAN+rVV10 relaxation, with the learned potential PET-MAD choosing the steps, 18 runs (165 to 170 atoms): 82 to 558 s each on 16 vCPUs (AMD EPYC, AMD EPYC 9755, Intel Xeon).", "r²SCAN+rVV10 single point, with a search for lower electronic states, 21 runs (165 to 170 atoms): 160 to 678 s each on 16 vCPUs (AMD EPYC, AMD EPYC 9755, Intel Xeon).", "r²SCAN+rVV10 relaxation of a molecule in the DFT code, with the learned potential PET-MAD choosing the steps, 3 runs (5 atoms): 16 to 18 s each on 8 vCPUs (AMD EPYC).", "r²SCAN+rVV10 single point of a molecule in the DFT code, with a search for lower electronic states, 5 runs (5 atoms): 22 to 71 s each on 8 vCPUs (AMD EPYC, Intel Xeon).", "r²SCAN+rVV10 search for saddles and their ends in the DFT code, with the learned potential PET-MAD choosing the steps (170 atoms): 1,835 s on 16 vCPUs (AMD EPYC).", "rev-vdW-DF2 single point of a molecule in the DFT code, with a search for lower electronic states, 4 runs (5 atoms): 15 to 56 s each on 8 vCPUs (AMD EPYC, Intel Xeon).", "RPBE single point of a molecule in the DFT code, with a search for lower electronic states, 4 runs (5 atoms): 8 to 40 s each on 8 vCPUs (AMD EPYC, Intel Xeon).", "HSE06-D3(BJ) single point of a molecule in the DFT code, with a search for lower electronic states, 4 runs (5 atoms): 16 to 59 s each on 8 vCPUs (AMD EPYC, Intel Xeon).", "ωB97M-V single point of a molecule in the DFT code, with a search for lower electronic states, 4 runs (5 atoms): 55 to 194 s each on 8 vCPUs (AMD EPYC, Intel Xeon).", "rev-vdW-DF2 single point, with a search for lower electronic states, 5 runs (165 to 170 atoms): 122 to 292 s each on 16 vCPUs (AMD EPYC 9755, Intel Xeon).", "RPBE single point, with a search for lower electronic states, 5 runs (165 to 170 atoms): 95 to 253 s each on 16 vCPUs (AMD EPYC, AMD EPYC 9755).", "HSE06-D3(BJ) single point, with a search for lower electronic states (165 atoms): 23 s on one H200.", "ωB97M-V single point, with a search for lower electronic states (165 atoms): 68 s on one H200.", "rev-vdW-DF2 single points on 4 structures in the DFT code, with a search for lower electronic states (170 atoms): 776 s on 16 vCPUs (AMD EPYC).", "RPBE single points on 4 structures in the DFT code, with a search for lower electronic states (170 atoms): 288 s on 16 vCPUs (AMD EPYC).", "HSE06-D3(BJ) single points on 4 structures in the DFT code, with a search for lower electronic states (170 atoms): 6,847 s on 16 vCPUs (Intel Xeon).", "a run of the DFT code that needed more memory (165 atoms): 1,646 s on 16 vCPUs (Intel Xeon 6975P-C).", "ωB97M-V single points on 4 structures in the DFT code, with a search for lower electronic states (170 atoms): 8,944 s on 32 vCPUs (AMD EPYC).", "r²SCAN+rVV10 force constants by finite differences in the DFT code, 5 runs (165 to 170 atoms): 678 to 3,257 s each on 16 vCPUs (AMD EPYC, Intel Xeon).", "r²SCAN+rVV10 force constants by finite differences in the DFT code, 2 runs (5 atoms): 74 to 394 s each on 8 vCPUs (AMD EPYC, Intel Xeon).", "search for bound states with the learned potential PET-MAD and D3(BJ) (170 atoms): 765 s on 16 vCPUs (AMD EPYC).", "HSE06-D3(BJ) single point, with a search for lower electronic states, 4 runs (165 to 170 atoms): 26 to 28 s each on one H100.", "ωB97M-V single point, with a search for lower electronic states, 4 runs (165 to 170 atoms): 78 to 94 s each on one H100.", "search for low forms with the learned potential PET-MAD and D3(BJ), 3 runs (160 to 165 atoms): 2,522 to 6,063 s each on 16 vCPUs (AMD EPYC).", "search for low forms with the learned potential PET-MAD and D3(BJ) (165 atoms): 3,298 s on 32 vCPUs (AMD EPYC).", "r²SCAN+rVV10 relaxation of a molecule in the DFT code, with the learned potential OrbMol-v2 choosing the steps, 2 runs (5 atoms): 16 to 17 s each on 16 vCPUs (AMD EPYC)."]}